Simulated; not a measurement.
{"material": "amorphous Zr₄₀La₃₁Hf₂₉ oxynitride with 6% N", "family": "amorphous high-κ oxides", "design": {"base": "Zr", "second": "Hf", "second_percent": 29, "third": "La", "third_percent": 31, "fourth": null, "fourth_percent": 0, "nitrogen": 6}, "nominal_atomic_percent": {"Hf": 10.39, "La": 11.11, "N": 3.85, "O": 60.32, "Zr": 14.33}, "method": "One cell of this glass, which learned potentials quenched from the melt and DFT then relaxed. One cell's values scatter about the glass's. Springs kept the hot anions from pairing. So fast a quench leaves more disorder than a real glass has, and the composition may really crystallise or unmix. VASP then calculated the cells in r²SCAN+rVV10 at one k-point, without spin. A cell counts as relaxed if no force is over 0.15 eV/Å. A learned potential proposes how the ions follow a strain or a field, and directions in which it slides are pinned. That can leave one cell's modulus a fifth too high. The moduli are Voigt's averages, an upper bound. Neighbours are counted within 1.32 times the cation's usual distance to its three nearest anions, and their means are over the cations. The mean bond length averages each kind of bond's median. The formation energy is from the elements' crystals and molecules, whose runs had their own cutoff and k-meshes, with no correction. The electrons' responses are plain r²SCAN's. The spectrum is of independent electrons on a finer mesh, with the empty bands raised by HSE06's shift. Tauc's line is fitted where α is 30,000 to 200,000 per cm, and no gap is given where it ends well below the cells' lowest transitions. The index is at 633 nm, from ε∞ in a finite field, with that spectrum's dispersion.", "check_against_measurements": {"summary": "Against measurements on dense films and bulk glasses of oxides and oxynitrides, this method's mean error, and its root-mean-square error in a change, were: density 1% low and 5% (45 cases); Young's modulus 18% low and 21% (29 cases); index 1% high and 3% (34 cases); dielectric constant κ 3% low and 37% (76 cases); Tauc gap 13% low and 23% (31 cases, and 1 with no value). Over amorphous materials of all sorts, they were 1% high and 2% for 50 bond lengths, and 1% high and 13% for 53 coordination numbers. No formation energy or thermal conductivity was compared.", "properties": {"density": {"bar": "met", "least_change_taken_as_resolved": "12%"}, "Young's modulus": {"bar": "missed, with an error in a change of 21% (23% among films), against a bar of 11% and 64% for predicting no change", "least_change_taken_as_resolved": "26%"}, "refractive index": {"bar": "missed, with an error in a change of 4.1% among films, against a bar of 3.5% and 19% for predicting no change", "least_change_taken_as_resolved": "7%"}, "dielectric constant κ": {"bar": "missed, with an error in a change of 37% (45% among films), against a bar of 15% and 90% for predicting no change", "least_change_taken_as_resolved": "57%"}, "Tauc gap": {"bar": "missed, with an error in a change of 23%, against a bar of 9% and 39% for predicting no change", "least_change_taken_as_resolved": "26%"}, "mean bond length": {"bar": "missed, with an error in a change of 2.7% among films, against a bar of 2% and 22% for predicting no change", "least_change_taken_as_resolved": "4%"}, "mean coordination number": {"bar": "missed, with an error in a change of 13% (15% among films), against a bar of 10% and 69% for predicting no change", "least_change_taken_as_resolved": "17%"}}}, "known_limit": "In the comparison with measurements, five of nine films with much La or Zr had a calculated κ of 1.6 to 1.8 times the measured one, though two of LaLuO₃ had a third too little. So a rise in κ that comes from adding either may not be real.", "atoms_in_the_cell": {"Hf": 10, "La": 12, "N": 4, "O": 62, "Zr": 15}, "density_g_per_cm3": 6.555, "youngs_modulus_gpa": 107.487, "mean_coordination": 6.459, "mean_bond_length_angstrom": 2.269, "formation_energy_ev_per_atom": -3.579, "bulk_modulus_gpa": 101.73, "shear_modulus_gpa": 40.595, "failures": [], "structure_from_the_learned_potential": {"cubic_cell_side_angstrom": 11.433, "positions_angstrom": {"Hf": [[5.857, 2.359, 7.543], [3.432, 11.426, 8.452], [7.313, 9.984, 2.965], [10.285, 4.845, 4.034], [6.95, 7.965, 0.283], [5.87, 1.551, 11.128], [8.014, 1.565, 2.276], [4.109, 7.956, 9.749], [5.361, 0.237, 5.096], [7.749, 4.631, 2.389]], "La": [[3.637, 9.232, 2.665], [9.187, 1.783, 5.842], [1.237, 9.844, 10.728], [2.398, 2.662, 5.06], [6.325, 7.065, 4.18], [2.958, 3.111, 10.234], [1.021, 10.675, 5.795], [6.547, 10.412, 8.486], [7.036, 4.882, 10.181], [11.308, 3.064, 1.396], [10.055, 6.935, 1.067], [1.792, 6.531, 4.633]], "N": [[5.07, 1.124, 9.114], [10.898, 8.802, 9.061], [6.742, 2.996, 1.573], [9.793, 4.811, 2.013]], "O": [[4.63, 10.554, 6.747], [11.312, 2.508, 10.162], [0.212, 1.659, 6.046], [2.247, 7.134, 9.735], [4.269, 0.884, 0.695], [8.523, 8.944, 1.341], [6.96, 0.52, 3.763], [8.376, 9.134, 8.004], [2.392, 9.409, 7.841], [3.369, 8.372, 0.261], [0.573, 5.21, 11.341], [9.372, 4.186, 10.012], [3.586, 2.852, 2.936], [4.799, 2.059, 5.884], [5.697, 5.257, 2.831], [4.359, 9.889, 9.541], [2.548, 7.139, 2.544], [0.688, 1.187, 2.914], [4.892, 4.118, 8.164], [1.88, 10.631, 1.603], [2.586, 9.138, 4.841], [7.022, 0.197, 0.94], [11.289, 9.653, 3.825], [6.876, 0.625, 6.701], [6.185, 5.567, 6.003], [2.164, 0.919, 9.66], [9.062, 2.747, 3.51], [7.136, 9.625, 10.647], [3.666, 0.292, 3.843], [9.967, 1.522, 8.079], [7.597, 3.232, 7.024], [5.667, 9.733, 4.285], [9.319, 1.588, 0.565], [7.87, 5.832, 8.321], [8.151, 5.413, 4.238], [0.733, 4.246, 3.826], [0.457, 11.115, 8.203], [10.045, 10.39, 6.159], [8.236, 8.731, 4.12], [6.006, 8.665, 1.977], [11.0, 6.175, 8.388], [8.807, 11.399, 9.718], [3.351, 5.051, 0.638], [8.622, 7.204, 10.524], [4.849, 7.548, 7.866], [10.754, 6.812, 3.965], [4.304, 7.173, 5.127], [0.578, 7.995, 0.581], [7.529, 6.14, 1.115], [1.977, 2.446, 0.769], [9.144, 11.153, 2.477], [9.843, 4.117, 5.897], [2.476, 1.043, 7.001], [1.359, 3.688, 8.454], [7.294, 2.47, 9.862], [3.143, 4.685, 5.575], [5.627, 6.956, 10.559], [5.072, 3.404, 11.118], [0.332, 8.187, 6.196], [9.118, 7.054, 6.39], [2.542, 6.858, 6.934], [10.795, 10.604, 0.361]], "Zr": [[9.228, 7.42, 8.602], [8.72, 10.682, 0.205], [10.008, 8.385, 5.139], [0.673, 1.701, 8.077], [3.764, 8.684, 6.407], [11.291, 10.897, 2.347], [9.29, 2.084, 9.953], [4.368, 5.61, 6.829], [8.132, 5.132, 6.448], [11.319, 4.581, 9.599], [2.181, 6.72, 0.601], [2.81, 1.103, 2.015], [9.999, 10.47, 8.212], [4.682, 3.978, 1.743], [0.986, 7.681, 8.053]]}}, "structure_relaxed_by_dft": {"cubic_cell_side_angstrom": 11.413, "positions_angstrom": {"Hf": [[5.886, 2.351, 7.565], [3.417, 11.41, 8.431], [7.291, 9.97, 2.97], [10.3, 4.848, 4.024], [6.94, 7.917, 0.306], [5.868, 1.55, 11.126], [7.986, 1.541, 2.28], [4.11, 7.936, 9.751], [5.35, 0.251, 5.106], [7.755, 4.581, 2.41]], "La": [[3.628, 9.22, 2.652], [9.178, 1.782, 5.816], [1.234, 9.821, 10.686], [2.388, 2.665, 5.055], [6.322, 7.046, 4.164], [2.98, 3.113, 10.19], [1.027, 10.655, 5.783], [6.507, 10.373, 8.481], [7.004, 4.876, 10.159], [11.281, 3.058, 1.335], [10.037, 6.926, 1.047], [1.806, 6.514, 4.629]], "N": [[5.045, 1.124, 9.111], [10.863, 8.788, 9.027], [6.725, 2.971, 1.54], [9.811, 4.808, 2.008]], "O": [[4.613, 10.547, 6.745], [11.283, 2.495, 10.127], [0.195, 1.651, 6.027], [2.229, 7.166, 9.725], [4.258, 0.895, 0.692], [8.501, 8.921, 1.353], [6.951, 0.522, 3.774], [8.342, 9.128, 7.981], [2.364, 9.414, 7.792], [3.38, 8.351, 0.272], [0.579, 5.206, 11.309], [9.357, 4.172, 10.03], [3.574, 2.855, 2.934], [4.798, 2.063, 5.909], [5.722, 5.216, 2.835], [4.302, 9.874, 9.542], [2.551, 7.116, 2.542], [0.68, 1.193, 2.886], [4.916, 4.128, 8.192], [1.881, 10.62, 1.588], [2.595, 9.125, 4.825], [6.992, 0.17, 0.963], [11.26, 9.645, 3.816], [6.87, 0.616, 6.712], [6.189, 5.546, 5.993], [2.151, 0.94, 9.63], [8.972, 2.796, 3.49], [7.096, 9.583, 10.638], [3.652, 0.308, 3.853], [9.934, 1.487, 8.06], [7.616, 3.218, 6.997], [5.655, 9.721, 4.301], [9.277, 1.569, 0.548], [7.87, 5.809, 8.303], [8.161, 5.419, 4.231], [0.77, 4.263, 3.846], [0.451, 11.092, 8.228], [10.029, 10.371, 6.146], [8.217, 8.703, 4.116], [5.997, 8.622, 2.001], [10.971, 6.164, 8.37], [8.737, 11.375, 9.688], [3.355, 5.048, 0.604], [8.595, 7.21, 10.505], [4.867, 7.566, 7.865], [10.755, 6.81, 3.947], [4.304, 7.152, 5.132], [0.582, 7.995, 0.603], [7.535, 6.089, 1.108], [1.99, 2.471, 0.764], [9.13, 11.133, 2.474], [9.851, 4.107, 5.877], [2.446, 1.035, 6.978], [1.364, 3.685, 8.422], [7.251, 2.455, 9.785], [3.141, 4.677, 5.599], [5.616, 6.919, 10.556], [5.079, 3.404, 11.093], [0.351, 8.157, 6.166], [9.109, 7.047, 6.376], [2.56, 6.847, 6.949], [10.759, 10.583, 0.333]], "Zr": [[9.198, 7.411, 8.579], [8.685, 10.647, 0.197], [9.994, 8.38, 5.118], [0.66, 1.693, 8.069], [3.764, 8.672, 6.394], [11.276, 10.867, 2.318], [9.25, 2.077, 9.927], [4.38, 5.603, 6.829], [8.135, 5.122, 6.425], [11.297, 4.574, 9.569], [2.178, 6.708, 0.602], [2.794, 1.115, 2.013], [9.955, 10.472, 8.191], [4.671, 3.973, 1.73], [0.981, 7.664, 8.028]]}}, "run_times": ["melt and quench on the learned potential PET-MAD-S 1.6 (with VASP's single points, to correct its pressure), 6 runs (98 to 103 atoms): 7,478 to 10,965 s each on 4 vCPUs (AMD EPYC).", "r²SCAN+rVV10 relaxation in VASP, 6 runs (98 to 103 atoms): 790 to 3,066 s each on 16 vCPUs (AMD EPYC, Intel Xeon).", "r²SCAN response to a field in VASP, 4 runs (98 to 103 atoms): 4,301 to 6,452 s each on 16 vCPUs (AMD EPYC).", "r²SCAN+rVV10 force constants in VASP, 4 runs (98 to 103 atoms): 1,007 to 1,150 s each on 16 vCPUs (AMD EPYC, Intel Xeon).", "r²SCAN+rVV10 elastic constants in VASP, 6 runs (98 to 103 atoms): 1,747 to 3,511 s each on 16 vCPUs (AMD EPYC, Intel Xeon).", "HSE06 levels in VASP, 4 runs (98 to 103 atoms): 302 to 680 s each on 16 vCPUs (AMD EPYC, Intel Xeon).", "r²SCAN optical spectrum in VASP, 4 runs (98 to 103 atoms): 1,311 to 1,864 s each on 16 vCPUs (AMD EPYC)."]}